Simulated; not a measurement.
{"material": "amorphous B₄₂C₄₁Si₁₀H₇ at 2.721 g/cm³", "nominal_atomic_percent": {"B": 42.0, "C": 41.0, "H": 7.0, "Si": 10.0}, "how_its_cells_were_made": "Learned potentials (NEPs) cooled 6 melts of about 104 atoms (starting temperature 3600 to 4000 K) at 8.1 to 32 K/ps, at the stated density. Of several coolings of each, the amorphous one of lowest energy was annealed by the learned potential PET-MAD. The amorphous ones were 6 from the NEP fitted to PBEsol. VASP, in r²SCAN+rVV10 without spin, then relaxed each glass's atoms at 0 K. Springs hindered gas molecules from forming while it was hot. The density is an input. So fast a quench leaves far more dangling bonds than a real film has, and the composition may really crystallise or unmix.", "cell": "Number 4 of 6. One cell's values scatter about the glass's.", "atoms_in_the_cell": {"B": 45, "C": 44, "H": 7, "Si": 11}, "structure": {"method": "A learned potential's quench, last relaxed in r²SCAN+rVV10 by our DFT code.", "cubic_cell_side_angstrom": 9.33, "positions_angstrom": {"B": [[5.22, 7.69, 4.52], [7.74, 3.03, 0.22], [7.6, 7.06, 4.55], [3.53, 7.62, 6.92], [8.33, 2.25, 6.21], [3.44, 7.96, 3.21], [3.54, 5.67, 8.86], [8.85, 3.55, 3.6], [1.75, 4.21, 2.87], [2.62, 5.67, 6.47], [5.31, 8.48, 7.14], [7.34, 2.06, 2.86], [3.04, 6.15, 4.08], [0.68, 2.15, 8.38], [6.75, 4.2, 1.73], [8.5, 5.94, 2.79], [1.98, 9.06, 1.3], [4.55, 4.35, 5.97], [2.19, 3.41, 5.11], [5.68, 1.6, 1.32], [8.69, 6.66, 7.13], [9.14, 4.17, 7.71], [6.97, 8.12, 8.39], [8.82, 6.77, 1.38], [5.76, 6.06, 6.29], [7.83, 4.78, 5.91], [7.55, 5.65, 9.24], [4.38, 5.03, 3.71], [3.85, 5.9, 2.26], [6.75, 4.85, 4.26], [5.08, 4.83, 8.71], [3.09, 3.21, 7.61], [7.68, 1.46, 8.51], [3.01, 1.68, 0.57], [2.21, 0.49, 8.11], [2.14, 6.84, 1.24], [5.2, 0.7, 3.15], [5.14, 0.04, 0.44], [8.68, 9.14, 6.91], [6.89, 8.41, 2.42], [9.24, 1.01, 4.45], [6.62, 3.6, 7.02], [6.16, 2.97, 4.7], [0.47, 4.85, 0.62], [2.47, 3.51, 0.4]], "C": [[4.43, 6.69, 3.56], [2.22, 2.11, 8.48], [8.55, 4.39, 9.16], [2.97, 4.17, 6.27], [5.53, 0.49, 6.41], [8.81, 2.0, 3.27], [5.27, 4.22, 4.56], [2.82, 6.48, 7.74], [6.17, 1.69, 3.87], [1.34, 3.82, 1.43], [4.04, 9.22, 3.89], [2.19, 6.58, 5.24], [4.91, 7.35, 6.12], [5.52, 4.67, 7.17], [2.14, 7.88, 2.34], [0.82, 6.34, 0.56], [7.36, 3.3, 5.67], [6.81, 2.66, 8.2], [3.61, 4.07, 8.91], [1.09, 0.08, 4.31], [6.67, 8.17, 4.04], [1.52, 8.89, 9.16], [7.49, 6.74, 8.07], [5.46, 8.27, 8.73], [8.39, 0.8, 5.74], [4.5, 1.48, 0.33], [6.12, 5.17, 0.59], [2.14, 1.19, 1.78], [0.21, 7.88, 6.85], [3.02, 4.91, 3.12], [7.7, 4.62, 2.98], [6.97, 5.93, 5.34], [6.77, 2.67, 1.56], [3.02, 2.17, 4.73], [9.01, 6.75, 4.0], [8.99, 1.82, 0.19], [0.15, 2.74, 7.12], [2.82, 9.13, 6.82], [9.11, 5.25, 6.65], [3.55, 6.4, 0.89], [8.48, 8.38, 1.81], [0.93, 4.01, 4.2], [5.76, 0.1, 1.81], [7.87, 9.33, 8.22]], "H": [[3.9, 2.65, 4.27], [6.29, 7.34, 1.84], [7.74, 6.48, 0.87], [6.62, 6.24, 7.61], [4.16, 2.44, 7.25], [5.89, 1.28, 7.04], [0.96, 2.79, 6.37]], "Si": [[1.28, 7.26, 8.37], [0.55, 2.18, 1.74], [3.87, 0.74, 5.64], [6.76, 0.37, 5.04], [0.45, 8.16, 3.12], [1.55, 8.29, 5.71], [0.63, 5.61, 5.03], [2.51, 0.93, 3.53], [9.03, 9.27, 0.32], [5.02, 2.77, 8.56], [5.27, 6.79, 0.53]]}}, "density": {"method": "It's an input.", "g_per_cm3": 2.72}, "pressure": {"method": "The static pressure at that density, in r²SCAN+rVV10 by our DFT code.", "known_error": "It was within 1.5 GPa of VASP's in 19 films. It depends on the quench, and isn't a prediction of a deposited film's stress.", "caution": "Some of these results are doubtful; see the notes after them.", "gpa": 14.5, "notes_on_the_results": {"caution": ["At this density the quenched network is strongly compressed, so the values below aren't those of a film that is free of stress."]}}, "thermal_conductivity": {"method": "Calculated by the harmonic theory of Allen and Feldman, in r²SCAN+rVV10 without spin, by our plane-wave PAW DFT code. That relaxed the cell's atoms again at its volume, to 0.003 eV/Å, and found its force constants by perturbation theory, at 500 eV and the k-point (¼, ¼, ¼). They were interpolated to 4×4×4 wavevectors, with the long-ranged forces of the Born charges. A mode's diffusivity sums its couplings to the others by the heat flux, and we gave that sum's delta function a Gaussian's standard deviation of 2.3 meV, which is four spacings of the lower half of the modes. The modes have Bose–Einstein statistics, and the structure is frozen at every temperature. Anharmonicity, the long free paths of sound waves, any electrons' heat and a film's interfaces are left out.", "known_error": "It failed its check, and can read far too low. For 17 films of silicon nitride, silicon and carbon at room temperature, it gave a median 0.7 of the measured value, and 0.4 to 1.0 for eight in ten. It told them apart no better than one constant does. Hydrogenated silicon came out at a third of the measured value, and a bulk diamond-like carbon at under a tenth. Three carbon films read 0.8 to 1.5 at room temperature, and 0.4 to 0.9 at 100 K.", "cautions": ["Some of these results are doubtful; see the notes after them."], "at_300_k_w_per_m_k": 1.77, "along_x_y_and_z_at_300_k_w_per_m_k": [1.63, 1.87, 1.81], "by_temperature_w_per_m_k": {"100 K": 0.503, "150 K": 0.896, "200 K": 1.25, "250 K": 1.54, "300 K": 1.77, "400 K": 2.09, "500 K": 2.3, "600 K": 2.43}, "notes_on_the_results": {"cautions": ["In this cell, halving or doubling the Gaussian changes the value at 300 K by 10%.", "In this cell, halving or doubling the Gaussian changes the value at 100 K by 29%."]}}, "dielectric_response": {"method": "Perturbation theory in r²SCAN+rVV10 by our DFT code, on a shifted 2×2×2 mesh, with the ions' part from the harmonic modes at Γ. One soft mode can dominate that part in a cell.", "known_error": "These weren't checked against measurements, and defect levels in a quenched cell's gap can inflate them. In 16 cells the electronic constant was a median 7% above that of a method in VASP, and the static one 11%.", "electronic_dielectric_constant": 9.18, "static_dielectric_constant": 19.2, "mean_born_charges_e": {"B": 1.56, "C": -2.31, "H": -0.31, "Si": 3.03}}, "run_times": ["r²SCAN+rVV10 relaxation, perturbation theory with a field and Allen–Feldman sums in our DFT code (107 atoms): 429 s on 16 vCPUs (AMD EPYC)."]}